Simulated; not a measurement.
{"formula": "Cs2BaNpSe4", "space_group": "P2/m", "property": "magnetic ordering temperature, exchange couplings and magnons", "method": {"name": "r²SCAN+rVV10 fit to collinear orders' energies, with a classical Monte Carlo", "program": "The DFT code and UppASD 6.0.2", "known_error": "Our tests had too few crystals with such spins to give its error."}, "notes": ["These values belong to the calculated collinear order, which may well not be the real one, and another order would have others.", "The couplings are from the energies of collinear orders, with the relaxed crystal held. 14 runs were made, in cells of up to 32 atoms. The k-meshes have 24 to 48 points.", "The Curie–Weiss temperature is much rougher than an ordering temperature, and can have the wrong sign where couplings compete.", "With the same couplings, quantum spins S would have mean-field and Curie–Weiss temperatures (S + 1)/S times as large as these classical ones.", "The remaining notes are on the crystal's structure and ground state.", "A partly filled 5f shell has several states in r²SCAN, and a calculation can end in one that is up to 0.1 eV per atom above the lowest, with another gap and another ranking of the magnetic orders.", "The ground state's moments on neptunium are the spins alone, without the orbital moments that spin–orbit coupling brings. The real moments on neptunium, and their order, may be quite different, or they may vanish.", "r²SCAN puts the filled 5f levels of neptunium too high and the empty ones too low, so the real gap may be much wider than r²SCAN's.", "r²SCAN+rVV10 can choose the wrong magnetic order, or give one to a crystal that really has none."], "caution": "Some of these results are doubtful; see the notes after them.", "values": {"curie_temperature_K": null}, "structure": {"cell": {"a": 7.964, "b": 4.433, "c": 8.62, "beta": 106.87}, "sites": [["Cs", "1a", 0, 0, 0], ["Cs", "1e", 0.5, 0.5, 0], ["Ba", "1f", 0, 0.5, 0.5], ["Np", "1g", 0.5, 0, 0.5], ["Se", "2m", 0.2715, 0, 0.6939], ["Se", "2n", 0.2979, 0.5, 0.3135]], "relaxed_in": "r²SCAN+rVV10", "starting_structure": "a calculated one from the Alexandria database"}, "ground_state": {"method": "r²SCAN+rVV10", "program": "dft", "energy_above_hull_meV_per_atom": 16, "magnetic_order": "ferromagnetic", "kind_of_order_is_decided_in_this_method": false}, "notes_on_the_results": {"notes": ["Because of the f moments of Np, none of the figures below is given as a value.", "They are fitted to E = −Σ J e·e over pairs of unit vectors, so a positive J favours parallel spins. There are 4 couplings, out to 8.9 Å, which take in those of longer bonds. Of the couplings, 3 are too small to tell from none, and taken as none. The fit misses the energies by 0.20 meV per spin, where those energies span 12 meV per spin. So large a misfit could hide weak couplings that matter, so the results are rough. The spins are Np 3.0 μB, by the orders' net moments. Spin–orbit coupling is left out, and the functional describes the f moments of Np badly, so what follows may be far from the truth.", "The chief couplings in meV, each with the first atom's number of such neighbours: Np–Np +6.02 (2 at 4.43 Å).", "All of one atom's couplings add up to: Np +12.0 meV.", "In the model this order is stable against every small turn, so no spiral, canting or other order lies lower.", "In a classical Monte Carlo (UppASD) it orders at 1.4 K, against 47 K in mean field. Its couplings of over a twentieth of the strongest join the spins only into chains. The Monte Carlo's figure then rests on what little holds the order together, and on the shape of the sample that was simulated, so it isn't given as a value. Whether and where the real crystal orders would also depend on quantum fluctuations and on the anisotropy, which is left out. The Curie–Weiss temperature is +47 K for these classical spins.", "Magnons, by UppASD's linear spin-wave theory without anisotropy: their band is 16 meV wide, and some spins twist almost freely, at least in one direction, so no stiffness is given for the long waves.", "The remaining notes are on the crystal's structure and ground state.", "The magnetic order is undecided, since the lowest states are too close to rank with confidence."]}, "run_times": {"this_property": ["r²SCAN+rVV10 single point, 14 runs (spin-polarised): from 58 s (16 atoms, 36 k-points) to 5.6 min (32 atoms, 24 k-points) on 16 vCPUs (Intel Xeon), summing to 35 min.", "UppASD, classical Heisenberg Monte Carlo temperature scan with the model's ground state and spin waves (1 spin and 1 coupling per cell, supercells of some thousands of spins): 26 s on 16 vCPUs (AMD EPYC).", "Together these used 9.5 vCPU-hours."]}}